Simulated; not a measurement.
{"formula": "YIrAs", "space_group": "P-62m", "property": "orbital make-up of the electronic states", "method": {"name": "r²SCAN, with Löwdin's projections of the states", "program": "our DFT code", "known_error": "In our tests on 61 crystals, our DFT code and VASP agreed within 0.05 eV on a centre and 1 point on a share nine times in ten, but another choice of orbitals often changes a share by 10 to 60% of itself, and typically moves a centre by 0.1 eV, or by 0.3 for an early metal's d and 0.7 for a metal's p."}, "notes": ["Our DFT code projects the states on free atoms' orbitals, made orthogonal by Löwdin's method, and our own script averages over energy, so counts and shares are approximate.", "A shell's centre is the mean energy of the middle 80% of its filled states, over all its element's atoms, and its marks are the means around their 10% and 90% points. Its count includes its share of the bonds, so a formally empty shell has one too.", "Energies are from the Fermi level, and states are counted down to −12 eV, or −17 for Y 4d, As 4s and As 4p. A shell may have gaps between its marks, so its centre is a mean and needn't be a level. Weight in a distant band can pull a mark far out, and the centre too.", "Densities of states are of both spins, and are converged to about 5%, except beside narrow peaks and in dips. Those at the Fermi level are averaged over about 0.1 eV, so beside a steep edge they take in its tail.", "The rest of the states lies in shells that aren't named, such as most elements' outer s, or in no orbital, as between the atoms. Most metals' empty p shells aren't projected on, so their neighbours' counts and shares take in part of that weight.", "The d shell of Y is wide enough to take in part of the neighbours' states, so its weight in the filled states and at the Fermi level can be too high.", "These states are calculated without spin–orbit coupling, which would split Ir 5d."], "caution": "The crystal's structure or ground state is in some doubt; see the notes after the results.", "structure": {"cell": {"a": 6.719, "c": 4.201}, "sites": [["Y", "3f", 0.4206, 0, 0], ["Ir", "3g", 0.76, 0, 0.5], ["As", "1a", 0, 0, 0], ["As", "2d", "1/3", "2/3", 0.5]], "relaxed_in": "r²SCAN", "starting_structure": "a calculated one from the Alexandria database"}, "values": {"filled_shells": {"Y 4d": {"electrons_per_atom": 2.3, "centre_eV": -3.27, "lower_mark_eV": null, "upper_mark_eV": -0.6}, "Ir 5d": {"electrons_per_atom": 8.0, "centre_eV": -3.03, "lower_mark_eV": -5.4, "upper_mark_eV": -1.3}, "As 4s": {"electrons_per_atom": 1.5, "centre_eV": -12.37, "lower_mark_eV": -13.0, "upper_mark_eV": -8.2}, "As 4p": {"electrons_per_atom": 3.6, "centre_eV": -4.58, "lower_mark_eV": -6.6, "upper_mark_eV": -1.7}}, "states_at_the_fermi_level_per_eV_per_atom": 0.38, "mean_states_per_eV_per_atom_in_ranges_from_the_fermi_level": {"−1.5 to 0 eV": 0.4, "−0.3 to 0 eV": 0.42, "0 to 0.3 eV": 0.45, "0 to 1.5 eV": 0.43}, "shares_at_the_fermi_level_percent": {"Ir 5d": 39, "Y 4d": 36, "As 4p": 15, "As 4s": 3, "the rest": 8}, "states_at_the_fermi_level_per_eV_per_atom_of_its_element": {"Y 4d": 0.41, "Ir 5d": 0.44, "As 4s": 0.029, "As 4p": 0.17}}, "ground_state": {"method": "r²SCAN", "program": "our DFT code", "energy_above_hull_meV_per_atom": 120, "magnetic_order": "none"}, "notes_on_the_results": {"notes": ["Part of Y 4d lies far down, among the s bands, which pull its lower mark down to −9.1 eV, so that isn't given as a value.", "Within 1.5 eV of the Fermi level the density of states, per eV and atom and averaged over about 0.1 eV, is highest (0.77) at the lower end of that range. Within 1.5 eV of the Fermi level it is lowest (0.26) at +1.10 eV.", "The remaining notes are on the crystal's structure and ground state.", "Another structure of this formula, one built by analogy with a form of LaIrAs, in space group I4_1md, lies 23 meV per atom below the crystal."]}, "run_times": {"this_property": ["Our DFT code, r²SCAN single point with density of states (9 atoms, 324 k-points, 1,936-point k-mesh for the density of states): 69 s on 4 vCPUs (AMD EPYC)."]}}